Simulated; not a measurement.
{"formula": "SnCl2", "space_group": "Pnma", "property": "an insulator's band gap by Slater's half-occupation idea, a semilocal stand-in for GW", "method": {"name": "the DFT-1/2 method, starting from the crystal as relaxed in r²SCAN+rVV10", "program": "VASP 6.6.1; Quantum ESPRESSO 7.5 for the free atoms' tabulated potentials", "run_in": "PBEsol-1/2", "in_general": "Ferreira, Marques and Teles's method (2008) adds to PBEsol the change in an atom's potential on losing half an electron, cut off to give the widest gap. It is self-consistent, without spin–orbit coupling. Against Tran and Blaha's measured gaps (2017), ours average 0.3 eV too wide for 32 semiconductors (at worst 1.0), and too narrow for five wide-gap oxides (0.5), seven wide-gap halides (1.0), and copper(I) oxide and halides (0.9). Quantum ESPRESSO's atomic code gives that change in the potential, and VASP the levels. Our own scripts trim the change, add it to the PAW data, choose the shells and radii, and find the band edges.", "caveats": ["Its base functional and its rule for d shells were kept here partly because the alternatives overshot measured gaps further, and this crystal may have been among those compared."]}, "structure": {"cell": {"a": 7.828, "b": 4.315, "c": 9.305}, "sites": [["Sn", "4c", 0.2306, 0.25, 0.0708], ["Cl", "4c", 0.0226, 0.25, 0.848], ["Cl", "4c", 0.143, 0.25, 0.4222]], "relaxed_in": "r²SCAN+rVV10", "starting_structure": "a measured one from the Crystallography Open Database"}, "values": {"band_gap_in_PBEsol-1/2_in_eV": 4.41, "excess_of_the_least_direct_gap_over_the_band_gap_in_PBEsol-1/2_in_eV": 0.21}, "notes_on_the_results": {"notes": ["Band gap in PBEsol-1/2, by VASP, on the structure that r²SCAN+rVV10 gave: 4.41 eV, indirect, from a point near k = (0, 0.36, 0) to the zone-boundary point k = (0.5, 0, 0.5). The least direct gap is 4.62 eV, at a point near k = (0.34, 0, 0.31). Here k is in the reciprocal axes of the conventional cell.", "In plain PBEsol, the valence top's projection on the atoms' orbitals is 59% Cl p and 36% Sn s. Half an electron was taken from each of Cl 3p and Sn 5s.", "The radii were scanned on a coarser k-mesh, where plain PBEsol gives a gap of 2.94 eV. With Cl 3p's potential cut off at 1.47, 1.72 and 2.01 Å, the gap is 4.27, 4.41 and 4.25 eV, against 3.11 without it, so 1.71 Å was taken, at the peak of a curve through those. With Sn 5s's potential cut off at 1.04, 1.22 and 1.42 Å, the gap is 4.36, 4.41 and 4.34 eV, against 4.14 without it, so 1.20 Å was taken, at the peak of a curve through those.", "With the correction, the projection is 52% Cl p and 45% Sn s at the valence top, and 77% Sn p and 11% Cl s at the conduction bottom.", "Band gap in r²SCAN+rVV10 itself, by our DFT code in the ground state: 3.37 eV, indirect, from a point near k = (0, 0.33, 0) to the zone-boundary point k = (0.5, 0, 0.5)."]}, "run_times": {"this_calculation": ["VASP, PBEsol-1/2 ground state and band-edge search, with the coarser runs that choose the correction (12 atoms, 36 k-points): 6.2 min on 16 vCPUs (AMD EPYC)."]}}